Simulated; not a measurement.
{"formula": "C11H10Cu2I2N2S", "space_group": "P-1", "property": "point defect", "of": {"defect": "O on N's site", "site": ["N", "2i", 0.1274, 0.4238, 0.3769]}, "method": {"name": "r²SCAN+rVV10 supercell at one k-point, searched from several starting structures in PBEsol, corrected for its size, and set against HSE06's band edges", "program": "VASP 6.6.1, with our DFT code for the band edges and the permittivity, and pydefect 0.10.1 for the correction"}, "notes": ["The remaining notes are on the crystal's structure and ground state.", "r²SCAN binds monovalent Cu in halides too weakly against divalent Cu and the metal, by 0.3 to 0.5 eV for each Cu atom in our tests against measurement. So it makes the real CuCl, CuBr and CuI unstable, and halides with less Cu too stable.", "r²SCAN+rVV10 puts Cu's and Ag's filled d levels too high, so such a compound's gap is typically 0.6 to 1.1 eV too narrow, and can close."], "caution": "Some of these results are doubtful; see the notes after them.", "structure": {"cell": {"a": 7.62, "b": 8.358, "c": 11.757, "alpha": 93.45, "beta": 91.34, "gamma": 109.84}, "sites": [["N", "2i", 0.1274, 0.4238, 0.3769], ["N", "2i", 0.2003, 0.22, 0.1219], ["H", "2i", 0.0173, 0.297, 0.0259], ["H", "2i", 0.0209, 0.1927, 0.4487], ["H", "2i", 0.0929, 0.888, 0.2863], ["H", "2i", 0.1167, 0.3822, 0.7706], ["H", "2i", 0.2057, 0.6509, 0.2997], ["H", "2i", 0.2273, 0.1561, 0.7989], ["H", "2i", 0.2631, 0.9471, 0.9321], ["H", "2i", 0.3068, 0.856, 0.6078], ["H", "2i", 0.4131, 0.0735, 0.3179], ["H", "2i", 0.4937, 0.0875, 0.1757], ["Cu", "2i", 0.3916, 0.4476, 0.4122], ["Cu", "2i", 0.4302, 0.4095, 0.0804], ["C", "2i", 0.0155, 0.715, 0.5991], ["C", "2i", 0.0283, 0.2005, 0.0805], ["C", "2i", 0.0704, 0.9719, 0.2251], ["C", "2i", 0.0872, 0.541, 0.3181], ["C", "2i", 0.092, 0.4769, 0.7199], ["C", "2i", 0.1064, 0.0512, 0.8212], ["C", "2i", 0.1275, 0.9344, 0.8945], ["C", "2i", 0.1994, 0.7423, 0.6319], ["C", "2i", 0.2212, 0.1073, 0.1936], ["C", "2i", 0.239, 0.6212, 0.6943], ["C", "2i", 0.4156, 0.1348, 0.2383], ["S", "2i", 0.4671, 0.6352, 0.7374], ["I", "2i", 0.3738, 0.6939, 0.0658], ["I", "2i", 0.3974, 0.2275, 0.563]], "relaxed_in": "r²SCAN+rVV10", "starting_structure": "a measured one from the Crystallography Open Database"}, "values": {"host_band_gap_eV": 2.78, "stable_charges": [0, -1], "further_charges_may_be_stable": true, "transition_levels": [{"charges": "0/-1", "above_valence_band_eV": 2.7, "below_conduction_band_eV": 0.08}], "formation_energy_with_fermi_level_at_valence_band_top_eV": {"0": 1.78, "-1": 4.48}, "formation_energy_with_fermi_level_in_mid_gap_eV": 1.78, "growth_for_these_energies": {"chemical_potentials_from_elements_at_0_K_eV": {"O": -2.56, "N": -1.03}, "in_equilibrium_with": ["the phases into which the crystal would decompose, in its place", "elemental C", "N₂ gas at 1000 K and 1 bar", "solid CH₄ from the Materials Project", "solid NH₄I from the Materials Project", "solid H₂O from the Materials Project"]}, "unpaired_electrons": {"0": 1, "-1": 0}}, "ground_state": {"method": "r²SCAN+rVV10", "program": "our DFT code", "energy_above_hull_meV_per_atom": 224, "magnetic_order": "none"}, "notes_on_the_results": {"notes": ["Charges from +1 to −1 were calculated, in a supercell of 112 atoms whose images lie 9.2 Å apart. There, at one mean-value k-point, away from Γ, VASP relaxed nine defect structures with PBEsol, and then, with r²SCAN+rVV10, the best at each charge that the defect held. A relaxation stops, often at its first step in the second functional, once it is predicted to gain under 4 meV more in the first or 8 meV in the second, and that gain is counted. One that runs out of steps may have up to 50 meV left. The size correction (after Kumagai and Oba) uses a static permittivity of 3.7 to 5.1 by axis. Of two sites it is on the one that is lowest at a charge of +1, by 0.22 eV in PBEsol. Its other charges were started only there, and on another site its levels may differ.", "Aligned by the mean electrostatic potential, HSE06's valence-band top lies 0.69 eV below r²SCAN+rVV10's, and its conduction-band bottom 0.33 eV above r²SCAN+rVV10's, whose gap is 1.76 eV with the supercell's settings. These values leave out spin–orbit coupling, which narrows the ground state's gap by 0.04 eV. Unless it is said below, a deep level stays put while those edges move, so its depth changes by that edge's shift.", "It isn't clear whether one of its orbitals shifts with a band edge from r²SCAN to HSE06, which leaves its donor level (between 1.76 and 2.78 eV below the conduction-band bottom) unsettled.", "At a charge of +1, it has 2 C at 1.35 Å, where N had 2 C at 1.34 Å. At a charge of 0, with one unpaired electron and 73% of the atoms' spin on three C and one O, it has 2 C at 1.39 Å, where N had 2 C at 1.34 Å. At a charge of −1, it has 2 C at 1.42 Å, where N had 2 C at 1.34 Å, and lies 0.3 Å off the site.", "By these energies the crystal can't form from H₂, I₂ and N₂ at 1000 K and 1 bar (−0.71 eV for H, −1.06 eV for I and −1.03 eV for N), so, of the growths that its competing phases allow, the one that needs the least of those gases is taken, whether or not it is the best. These energies put the crystal 224 meV per atom above its competing phases of other formulas, so it is taken as level with them, which narrows the chemical potentials' range or fixes them.", "At a charge of +1 the defect can capture an electron from the conduction-band bottom, which frees 1.76 eV. Its luminescence isn't settled, since its level (+1/0) turns on whether one of its orbitals moves with a band edge, which is in doubt, so these numbers are only for information. The atoms then move, by 5.8 amu^½ Å in mass-weighted distance, and give 0.29 eV to phonons, so the emission peaks at 1.47 eV. Of that relaxation, 0.04 eV is the correction for the cell's size, mostly for the ions' polarisation beyond it. The motion and its forces are only those within the cell. By the forces that set off that motion, the phonons' mean energy is 70 meV, and so the Huang–Rhys factor is 4.1. That makes the band 0.34 eV wide at half its height in the cold, and 0.36 eV at 300 K. The two states' parabolas cross 1.9 eV up, which is the classical barrier to capture without light. Any error in HSE06's gap passes into these energies.", "The energy at a charge of +1 turns on whether one of its orbitals shifts with a band edge from r²SCAN to HSE06, so neither that nor its levels are settled. Whether a charge more positive than 0 is stable isn't known, since that turns on an energy that this method can't give.", "These numbers aren't settled, and are only for information. With the Fermi level at the valence-band top, the formation energy came out at 0.77 eV at a charge of +1. Counted from the valence-band top, the runs put the level (+1/0) at 1.02 eV.", "No growth is in equilibrium with so unstable a crystal. Its own atoms' chemical potentials are on average 0.22 eV higher than those that are used, and one element's may be many times that, which would shift the formation energies, but not the levels.", "The level (0/−1) lies inside r²SCAN's own conduction band, and would leave the gap if it moved with that edge to HSE06's. The level (0/−1) lies so near the conduction-band bottom that the charge −1 may not be stable. Only the nearest neighbours are listed, so longer bonds may be left out. HSE06 often makes so wide a gap too narrow, by a few tenths of an eV or, in the widest, by over 2 eV, so levels may lie further from one edge or both than is given, and one just inside the true gap may be missed. The edges' error also passes into the formation energies of charged states, and of those with a shallow or localised carrier."], "on_the_method": {"known_error": "Twenty donors' levels were 0.15 eV from measured ones on average, but the seven deeper than 0.1 eV were 0.4 off and the worst 1.4; formation energies were 0.5 eV off for Schottky and Frenkel pairs, nearly all in halides, and a like calculation of neutral oxygen vacancies was 0.8 eV off."}}, "run_times": {"this_property": ["Our DFT code, r²SCAN single point, 2 runs (56 atoms): 11 s (18 k-points) and 24 s (60 k-points) on 16 vCPUs (AMD EPYC).", "Our DFT code, r²SCAN single point with band energies, 3 runs (56 atoms): from 30 s (18 k-points, bands at 64 k-points) to 48 s (32 k-points, bands at 4 k-points) on 16 vCPUs, summing to 1.8 min.", "Our DFT code, HSE06 single point with band energies (56 atoms, 18 k-points, bands at 3 k-points): 7.6 min on 32 vCPUs (Intel Xeon).", "Our DFT code, r²SCAN DFPT Γ-point phonons, permittivity and Born charges with their ground state (56 atoms, 24 k-points, further k-points of its own for the field's response): 13 min on 16 vCPUs (Intel Xeon).", "pydefect, finite-size charge corrections, 9 runs: 2 to 4 s each on 4 vCPUs, summing to 24 s.", "Its runs, timed or not, include those on the perfect crystal, and any on an element, but not those behind its hull of competing phases."]}}